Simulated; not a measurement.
{"material": "P6₃/mmc Er(10-10) on Pm-3n Nb₃Sn(100)", "family": "joints between two conductors", "design": {"substrate": "Nb3Sn", "film": "Er", "fit": 1}, "method": "One abrupt interface between two stoichiometric slabs in vacuum, at 0 K, with the film strained to the substrate. Indices are on the axes of each space group's standard setting. Each crystal was relaxed beforehand in r²SCAN+rVV10 in VASP. The learned potential PET-MAD ranked its faces and endings, and with D3 chose the arrangement, and but for magnetic metals and some other magnets set the film's thinning and inner displacements and each slab's far face, which DFT holds as they are. r²SCAN+rVV10 in our DFT code (PAW, 480 eV, dipole correction) relaxed up to 6 Å on each side of the interface, and the same atoms of each slab alone, for up to three pairs of endings. The values are those of the pair with the highest work of separation less the cost of its two cuts, which is the potential's less what the bare slabs gain in DFT.", "check_against_measurements": {"summary": "The works were compared with published values for 30 pairs. The 6 pairs of solid elements, whose values rest on estimated surface energies, were 0.27 J/m² off (root mean square), but the 24 of a metal on a carbide, nitride or boride, mostly measured as liquid drops and then raised by 28% (the median by which the solid metals' calculated surface energies exceed their liquids' measured surface tensions), were 1.3 J/m² too high on average, and their differences hardly beat predicting none (1.15 against 1.26 J/m²). The work functions of 41 faces, nearly all of elements, were 0.31 eV off, and 0.11 eV too low on average. Works between other compounds, and the distance, are unchecked. About a fifth of the library was added after this comparison: most of its magnets, ordered alloys and semimetals, every crystal of over 24 atoms, and those with Pr, Nd or a noble gas.", "properties": {"work of separation": {"bar": "missed, with an error in a change of 1.18 J/m², against a bar of 0.45 and 1.44 for predicting no change", "least_change_taken_as_resolved": "1.45 J/m²"}, "contact potential": {"bar": "missed, with an error in a change of 0.41 eV, against a bar of 0.30 and 0.82 for predicting no change", "least_change_taken_as_resolved": "0.45 eV"}}}, "known_limit": "Where our DFT code holds a lanthanide's 4f shell in the core, it uses pslibrary's PAW files with an added f projector. That projector was set by agreement with VASP, so a repeat in VASP isn't wholly independent.", "warnings": ["The 4f electrons of Er are held in the core, as for a trivalent atom, by pslibrary's PAW files with an added f projector that was set by agreement with VASP.", "Nothing tests how far the two crystals would react in time, or whether this interface could be grown. Other faces, endings or oxygen contents can give very different values."], "substrate": {"formula": "Nb3Sn", "space_group": "Pm-3n", "lattice_lengths_A": [5.291, 5.291, 5.291], "face": "(100)", "cells_in_the_ending": 1, "outer_planes_before_relaxing": "Nb, Nb₂Sn at 1.3 Å, Nb at 2.6 Å", "on_the_relaxed_bare_face": "each element's outermost atom lies at a depth of 0.0 Å for Nb and 1.1 Å for Sn", "bare_work_function_eV": 3.61}, "film": {"formula": "Er", "space_group": "P6_3/mmc", "lattice_lengths_A": [3.568, 3.568, 5.516], "face": "(10-10)", "cells_in_the_ending": 1, "outer_planes_before_relaxing": "Er, Er at 1.0 Å", "note": "The lattice lengths are the unstrained crystal's, and the bare levels the strained film's.", "bare_work_function_eV": 3.52}, "fit": "3 cells of Er(10-10) on 2 of Nb₃Sn(100), with [0001] along [010], in 56.0 Å² and 64 atoms; the film is strained by −1.1% and −4.1% in the plane and +1.6% along its normal", "values": {"work_of_separation_J_per_m2": 3.1, "shortest_distance_across_A": 2.81, "contact_potential_eV": -0.09}, "standard_errors": {}, "definitions": {"work_of_separation_J_per_m2": "The energy to part the interface into two relaxed slabs, with the film still strained.", "shortest_distance_across_A": "The shortest distance between an atom of the substrate and one of the film.", "contact_potential_eV": "The film's work function less the substrate's, on the bare faces that join."}, "search": ["the learned potential PET-MAD, with D3's dispersion, relaxed 32 placings of 2 pairs of endings, and has a work of separation of 3.14 J/m² for this one", "Nb₃Sn ends, before relaxing and in one cell of its face, in Nb, Nb₂Sn at 1.3 Å, Nb at 2.6 Å", "Er ends, before relaxing and in one cell of its face, in Er, Er at 1.0 Å", "the potential has no spin, and was given Y in place of Er"], "other_endings": ["in the same DFT with Nb₃Sn ending in Nb₂Sn, Nb at 1.3 Å, Nb₂Sn at 2.6 Å, which ranks 0.26 J/m² behind: contact potential −0.62 eV and work of separation 2.86 J/m², with a bare work function of 4.14 eV for Nb₃Sn and Er–Sn nearest across (its joined cell's furthest atom, of Er, moved 0.41 Å)"], "bonding": "shortest distance across 2.81 Å (Er–Nb, the film's atom first); contacts within 1.17 times their covalent radii and 0.7 Å of both atoms' shortest: Er–Nb 19.6 per nm² at 2.81–3.26 Å, Er–Sn 5.4 per nm² at 3.01–3.22 Å", "structure": {"cell_A": [[5.291, 0.0, 0.0], [0.0, 10.582, 0.0], [0.0, 0.0, 38.4]], "symbols": "Nb Nb Sn Nb Nb Nb Sn Nb Nb Nb Sn Nb Nb Nb Sn Nb Nb Nb Sn Nb Nb Nb Sn Nb Nb Nb Sn Nb Nb Nb Sn Nb Nb Nb Sn Nb Nb Nb Sn Nb Er Er Er Er Er Er Er Er Er Er Er Er Er Er Er Er Er Er Er Er Er Er Er Er", "substrate_atoms": 40, "positions_from_the_learned_potential_A": [[1.24, 10.57, 7.36], [4.04, 10.57, 7.36], [2.64, 2.64, 7.06], [5.29, 2.64, 8.38], [2.64, 1.32, 9.76], [2.64, 3.97, 9.75], [0.0, 10.58, 9.9], [5.29, 2.64, 11.11], [1.32, 0.0, 12.44], [3.97, 0.0, 12.44], [2.65, 2.65, 12.44], [5.29, 2.65, 13.74], [2.64, 1.3, 15.04], [2.64, 4.0, 15.04], [0.0, 10.56, 15.08], [5.28, 2.65, 16.36], [1.28, 0.05, 17.75], [4.0, 0.06, 17.73], [2.64, 2.65, 17.58], [5.28, 2.67, 18.84], [1.24, 5.28, 7.36], [4.04, 5.28, 7.36], [2.64, 7.93, 7.06], [5.29, 7.93, 8.38], [2.64, 6.61, 9.76], [2.64, 9.26, 9.75], [0.0, 5.29, 9.9], [5.29, 7.93, 11.11], [1.32, 5.29, 12.44], [3.97, 5.29, 12.44], [2.65, 7.94, 12.44], [5.29, 7.94, 13.77], [2.64, 6.64, 15.13], [2.64, 9.24, 15.13], [5.29, 5.32, 15.08], [5.29, 7.94, 16.53], [1.28, 5.26, 17.74], [4.0, 5.25, 17.73], [2.65, 7.95, 17.82], [0.01, 7.99, 19.07], [0.02, 2.66, 31.34], [2.67, 0.89, 30.14], [0.03, 4.42, 28.17], [2.67, 2.65, 27.03], [0.02, 2.66, 24.81], [2.67, 0.85, 23.7], [0.01, 4.46, 21.47], [2.65, 2.66, 20.62], [0.02, 6.18, 31.34], [2.67, 4.42, 30.14], [0.03, 7.95, 28.17], [2.67, 6.18, 27.03], [0.02, 6.16, 24.95], [2.66, 4.47, 23.71], [0.02, 7.95, 21.98], [2.66, 6.29, 20.55], [0.02, 9.71, 31.34], [2.67, 7.94, 30.14], [0.03, 0.89, 28.17], [2.67, 9.71, 27.03], [0.02, 9.74, 24.95], [2.67, 7.95, 23.89], [0.01, 0.84, 21.45], [2.66, 9.61, 20.56]], "relaxed_positions_A": [[1.24, 10.57, 7.36], [4.04, 10.57, 7.36], [2.64, 2.64, 7.06], [5.29, 2.64, 8.38], [2.64, 1.32, 9.76], [2.64, 3.97, 9.75], [0.0, 10.58, 9.9], [5.29, 2.64, 11.11], [1.32, 0.0, 12.44], [3.97, 0.0, 12.44], [2.65, 2.65, 12.44], [5.29, 2.63, 13.74], [2.65, 1.3, 15.04], [2.65, 3.99, 15.06], [0.0, 10.55, 15.1], [5.29, 2.66, 16.39], [1.26, 0.01, 17.75], [4.03, 0.01, 17.75], [2.64, 2.64, 17.61], [5.29, 2.73, 18.87], [1.24, 5.28, 7.36], [4.04, 5.28, 7.36], [2.64, 7.93, 7.06], [5.29, 7.93, 8.38], [2.64, 6.61, 9.76], [2.64, 9.26, 9.75], [0.0, 5.29, 9.9], [5.29, 7.93, 11.11], [1.32, 5.29, 12.44], [3.97, 5.29, 12.44], [2.65, 7.94, 12.44], [5.29, 7.94, 13.76], [2.65, 6.63, 15.13], [2.65, 9.24, 15.13], [5.29, 5.3, 15.05], [5.29, 7.87, 16.52], [1.3, 5.27, 17.68], [4.0, 5.26, 17.68], [2.65, 7.95, 17.81], [0.01, 8.39, 19.13], [0.0, 2.67, 31.04], [2.65, 0.91, 29.84], [0.01, 4.44, 27.87], [2.65, 2.67, 26.73], [0.01, 2.67, 24.63], [2.65, 0.88, 23.57], [0.01, 4.45, 21.44], [2.65, 2.7, 20.62], [0.0, 6.2, 31.04], [2.65, 4.43, 29.84], [0.01, 7.96, 27.87], [2.65, 6.2, 26.73], [0.01, 6.18, 24.74], [2.65, 4.48, 23.58], [0.01, 7.95, 21.9], [2.65, 6.3, 20.45], [0.0, 9.73, 31.04], [2.65, 7.96, 29.84], [0.01, 0.91, 27.87], [2.65, 9.73, 26.73], [0.01, 9.74, 24.72], [2.65, 7.96, 23.72], [0.01, 0.82, 21.3], [2.65, 9.66, 20.54]], "largest_force_eV_per_A": 0.035}, "run_times": ["structure search with the learned potential PET-MAD and D3 (64 atoms): 128 s on 16 vCPUs (AMD EPYC).", "r²SCAN+rVV10 relaxation of a slab in our DFT code, 5 runs (24 to 64 atoms): 48 to 317 s each on 16 vCPUs (AMD EPYC).", "r²SCAN+rVV10 single point of a slab in our DFT code, 5 runs (24 to 64 atoms): 42 to 251 s each on 16 vCPUs (AMD EPYC)."]}